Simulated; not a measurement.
{"formula": "Ag3Zn13", "space_group": "Amm2", "property": "electric field gradients and quadrupole couplings", "method": {"name": "r²SCAN", "program": "dft", "known_error": "In our tests on 74 crystals, 83 quadrupole couplings of various elements lay typically 10% from the measured ones, and within 25% four times in five, though small ones can be far off."}, "caution": "Some of these results are doubtful; see the notes after them.", "structure": {"cell": {"a": 7.656, "b": 7.848, "c": 7.852}, "sites": [["Ag", "2a", 0, 0, 0], ["Ag", "4c", 0.2566, 0, 0.2629], ["Zn", "2a", 0, 0, 0.5112], ["Zn", "2b", 0.5, 0, 0.5159], ["Zn", "2b", 0.5, 0, 1.0048], ["Zn", "4c", 0.2526, 0, 0.7564], ["Zn", "4d", 0, 0.2498, 0.2554], ["Zn", "4e", 0.5, 0.2446, 0.7607], ["Zn", "8f", 0.2535, 0.2497, 0.5101]], "relaxed_in": "r²SCAN", "starting_structure": "a calculated one from the Alexandria database"}, "values": {"sites": null}, "ground_state": {"method": "r²SCAN", "program": "dft", "energy_above_hull_meV_per_atom": 48, "magnetic_order": "none"}, "notes_on_the_results": {"notes": ["The gradients are for atoms at rest. Vzz is the tensor's principal value of largest size, in 10²¹ V/m², and η its asymmetry. C_Q is the size of eQVzz/h, for ⁶⁷Zn, which has spin 5/2 and Q = +122 mb (Stone, IAEA, INDC(NDS)-0833, 2021). A site's number counts its element's sites in the structure's order. None is given as a value, since a gradient at Zn didn't settle.", "The gradient at Zn1 didn't settle, since its Vzz of about +0.24 changes by 0.09 on a coarser mesh of k-points.", "The gradient at Zn2 didn't settle, since its Vzz of about −0.28 changes by 0.13 on a coarser mesh of k-points.", "At Zn3, Vzz = +0.62 along a and η = 0.24, so ⁶⁷Zn has C_Q = 1.82 MHz and its highest NQR line at 0.541 MHz. A coarser mesh of k-points changes it by 22%.", "At Zn4, Vzz = −0.69 along its bonds to Ag and Zn and η = 0.14, so ⁶⁷Zn has C_Q = 2.02 MHz and its highest NQR line at 0.605 MHz. A coarser mesh of k-points changes it by 12%.", "At Zn5, Vzz = −1.03 towards a neighbouring Ag and η = 0.17, so ⁶⁷Zn has C_Q = 3.03 MHz and its highest NQR line at 0.905 MHz. A coarser mesh of k-points changes it by 12%.", "The gradient at Zn6 didn't settle, since its Vzz of about +0.24 changes by 0.14 on a coarser mesh of k-points.", "At Zn7, Vzz = −1.14 at 49° to its shortest bond (to Zn) and η = 0.31, so ⁶⁷Zn has C_Q = 3.38 MHz and its highest NQR line at 0.995 MHz. A coarser mesh of k-points changes it by 18%.", "Vzz at other sites: Ag1 +0.24, Ag2 +1.06. Vzz at Ag1 is unsure, since it changes much with the k-points.", "At another element's site that isn't called unsure, a coarser mesh of k-points may change the gradient by up to a quarter, or by 0.04 × 10²¹ V/m² where it is small."]}, "run_times": {"this_property": ["r²SCAN single point with electric field gradients, 2 runs (16 atoms): 23 s (392 k-points) and 34 s (768 k-points) on 16 vCPUs (AMD EPYC)."]}}